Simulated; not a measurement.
{"formula": "CsO2", "space_group": "I4/mmm", "property": "relaxed structure and ground state", "method": {"name": "rVV10", "program": "VASP 6.6.1", "in_general": "The crystal is relaxed with density functional theory in VASP, a plane-wave PAW code, using rVV10, a nonlocal van der Waals functional, with spin. DFT starts from a learned potential's guess (PET-MAD or PET-OMat) where that lies near the starting structure, and from the starting structure too where the guess goes far. A few collinear magnetic orders are tried wherever a moment survives, and the relaxation keeps the starting symmetry unless such an order lowers it. All this is at 0 K, for perfectly ordered crystals, without zero-point energy, spin–orbit coupling or a Hubbard U. VASP gives the energies, forces and stresses, and our own optimiser moves the atoms and the cell, with the stress corrected for the finite cutoff.", "caveats": ["The ground state's runs didn't search the filling of the open d or f shell, so a state of lower energy, perhaps with a gap, may have been missed."]}, "values": {"volume_Å3_per_atom": 22.74, "density_g_per_cm3": 4.01, "formation_energy_eV_per_atom": -1.043, "band_gap_eV": 0.0, "magnetic_order": "ferromagnetic", "net_spin_moment_μB_per_formula_unit": 1.0, "largest_atomic_spin_moment_μB": 0.32}, "structure": {"cell": {"a": 4.346, "c": 7.225}, "sites": [["Cs", "2a", 0, 0, 0], ["O", "4e", 0, 0, 0.4063]], "relaxed_in": "rVV10", "starting_structure": "a calculated one from the Materials Project", "before_relaxation": {"space_group": "I4/mmm", "cell": {"a": 4.366, "c": 7.254}, "sites": [["Cs", "2a", 0, 0, 0], ["O", "4e", 0, 0, 0.4077]]}}, "notes_on_the_results": {"notes": ["Relaxed CsO₂: space group I4/mmm, 3 atoms in the primitive cell, 22.74 Å³ per atom, 4.01 g/cm³", "Neighbours: Cs has 10 O (2 at 2.94 and 8 at 3.15 Å). O has 1 O at 1.35 Å and 5 Cs (1 at 2.94 and 4 at 3.15 Å).", "Formation energy: −1.043 eV per atom, from bcc Cs (space group Im-3m) and O₂ molecules.", "Magnetism: ferromagnetic, with a net moment of 1.00 μB per formula unit (μ₀M = 0.171 T). The moments within atomic spheres, whose radii are about 0.4 of each atom's shortest bond and so grow with it, are O 0.32 μB.", "This is the lowest state found from six collinear starts. On the structure relaxed from parallel spins, rougher runs with fewer k-points give the states these energies in meV per O, by the share of O–O pairs that are opposed: parallel, 0; half at 3.81 Å, half at 4.35 Å and 3/5 at 7.23 Å, +17.9; half at 3.81 Å, all at 4.35 Å and 2/5 at 7.23 Å, +24; all at 3.81 Å, none at 4.35 Å and 4/5 at 7.23 Å, +44. With each relaxed and with the full k-points, the best other state lies 6.3 meV per O higher. The list leaves out further states, from +55 up.", "Band gap (rVV10): none, so it is a metal. The density of states at the Fermi level, averaged over about 0.1 eV, is 1.18 per eV per atom. Its spin polarisation is 100%, in favour of the minority spin. It is a half-metal: the majority spin has a gap of 4.23 eV, with the Fermi level 0.76 eV above the gap's lower edge. But its O₂ or O₃ groups have unpaired electrons, which rVV10 spreads into a band. The superoxides of K, Rb and Cs are really insulators (Kováčik et al., 2012, arXiv:1206.1423), and this crystal may well be one too."]}, "run_times": {"this_calculation": ["VASP, rVV10 single point, 10 runs: from 14 s (3 atoms, 200 k-points, light settings) to 18 min (12 atoms, 128 k-points, spin-polarised, light settings) on 16 vCPUs, summing to 29 min.", "The learned potential PET-OMat, finite-difference Hessian to precondition DFT's relaxation, 4 runs: from 11 s (3 atoms) to 12 s (6 atoms) on 4 vCPUs (AMD EPYC), summing to 45 s.", "VASP, rVV10 relaxation, 4 runs (spin-polarised): from 65 s (3 atoms, 256 k-points, 4 steps) to 9.2 min (6 atoms, 147 k-points, 5 steps) on 16 vCPUs, summing to 21 min.", "VASP, rVV10 single point with band energies (3 atoms, 12×12×12 k-mesh, bands at 166 k-points, spin-polarised): 64 s on 16 vCPUs (AMD EPYC).", "Together these used 14 vCPU-hours."]}}